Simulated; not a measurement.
{"formula": "Ta2WSeS5", "space_group": "Cm", "property": "Bader charges", "method": {"name": "r²SCAN+rVV10, with Bader's analysis of the density", "program": "our DFT code", "known_error": "In our tests on over 100 crystals, our DFT code's and VASP's mean charges of an element differed by 0.01 e in the median, and by about 0.3 e at most, in perchlorates, where our DFT code's match a calculation with all the electrons."}, "notes": ["A Bader charge is not an oxidation state: in a salt it's usually smaller, and in an alloy it also counts how the atoms share the space.", "Our own script averages the atoms' charges, and gives any maximum of the density on a bond between two like atoms of a non-metal or metalloid to those atoms.", "Electrons between the atoms, as in an electride, count as an atom's unless the density has a maximum there.", "The values leave out spin–orbit coupling."], "structure": {"cell": {"a": 5.721, "b": 9.886, "c": 6.462, "beta": 107.01}, "sites": [["Ta", "4b", 0, 0.1676, 0], ["W", "2a", 0.4915, 0, 0.001], ["Se", "2a", 0.9145, 0, 0.2769], ["S", "2a", 0.7423, 0, 0.7576], ["S", "4b", 0.2508, 0.1643, 0.7501], ["S", "4b", 0.4155, 0.1643, 0.2505]], "relaxed_in": "r²SCAN+rVV10", "starting_structure": "a calculated one, made by putting other elements into a structure from the Materials Project or the Crystallography Open Database and relaxing it with the learned potential PET-OMat"}, "values": {"mean_charges_e": {"Ta": 1.82, "W": 1.4, "Se": -0.67, "S": -0.88}, "mean_basin_volumes_Å3": {"Ta": 12.5, "W": 13.7, "Se": 24.6, "S": 22.3}}, "ground_state": {"method": "r²SCAN+rVV10", "program": "our DFT code", "energy_above_hull_meV_per_atom": 21, "magnetic_order": "none"}, "run_times": {"this_property": ["Our DFT code, r²SCAN+rVV10 single point with Bader charges (9 atoms, 567 k-points): 21 s on 16 vCPUs (AMD EPYC)."]}}